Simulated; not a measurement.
{"formula": "Ba2LaTaO6", "space_group": "C2/m", "property": "infrared spectrum", "method": {"name": "r²SCAN, from the harmonic vibrations at Γ and the Born charges", "program": "dft", "known_error": "In our tests of r²SCAN on 200 measured infrared and Raman lines of 41 crystals, half of the frequencies were within 1.6% and nine in ten within 7%, soft ones worst, but no intensity was compared with a measurement."}, "notes": ["By symmetry, the optical modes are 7Ag + 5Bg, seen in Raman spectra alone; and 6Au + 9Bu, seen in infrared spectra alone.", "The lines are at their harmonic, transverse frequencies. Stability away from Γ wasn't calculated. Intensities are areas, averaged over directions and for a mole of the formula as it's written. A relative one has the largest as 100, and is null where symmetry forbids the line. Brackets give the direction of the field that is absorbed. Only the main shares of the kinetic energy are given. A line with no motion named may still stretch bonds.", "The values leave out spin–orbit coupling.", "The remaining notes are on the crystal's structure and ground state.", "In a wide-gap oxide of Ti, V, Nb, Ta, Mo or W, the gap in r²SCAN is typically 0 to 15% below the measured edge of absorption, by our tests."], "caution": "Some of these results are doubtful; see the notes after them.", "structure": {"cell": {"a": 10.533, "b": 6.094, "c": 6.169, "beta": 125.14}, "sites": [["Ba", "4i", 0.2479, 0, 0.7412], ["La", "2a", 0, 0, 0], ["Ta", "2d", 0, 0.5, 0.5], ["O", "4i", 0.2738, 0, 0.2023], ["O", "8j", 0.0394, 0.269, 0.3145]], "relaxed_in": "r²SCAN", "starting_structure": "a calculated one from the Materials Project"}, "values": {"infrared_active_lines": 15, "strongest_line_cm-1": 469, "its_intensity_km_per_mol": 1572, "total_intensity_km_per_mol": 12159, "highest_polar_longitudinal_frequency_cm-1": 660, "lines": [{"frequency_cm-1": 62, "symmetry": "Bg", "relative_intensity": null, "raman_active": true, "kinetic_energy": "O 92%", "motion": "turns TaO₆ groups"}, {"frequency_cm-1": 65, "symmetry": "Bg", "relative_intensity": null, "raman_active": true, "kinetic_energy": "O 74%, Ba 26%", "motion": "turns TaO₆ groups"}, {"frequency_cm-1": 86, "symmetry": "Au (∥ b)", "relative_intensity": 37, "raman_active": false, "kinetic_energy": "Ba 51%, O 33%"}, {"frequency_cm-1": 98, "symmetry": "Ag", "relative_intensity": null, "raman_active": true, "kinetic_energy": "Ba 99%"}, {"frequency_cm-1": 104, "symmetry": "Bu (⊥ b)", "relative_intensity": 25, "raman_active": false, "kinetic_energy": "Ba 57%, O 21%, Ta 17%"}, {"frequency_cm-1": 105, "symmetry": "Bg", "relative_intensity": null, "raman_active": true, "kinetic_energy": "Ba 65%, O 35%"}, {"frequency_cm-1": 109, "symmetry": "Ag", "relative_intensity": null, "raman_active": true, "kinetic_energy": "Ba 98%"}, {"frequency_cm-1": 119, "symmetry": "Bu (⊥ b)", "relative_intensity": 10, "raman_active": false, "kinetic_energy": "Ba 59%, Ta 21%"}, {"frequency_cm-1": 148, "symmetry": "Bu (⊥ b)", "relative_intensity": 61, "raman_active": false, "kinetic_energy": "La 63%, O 31%"}, {"frequency_cm-1": 149, "symmetry": "Au (∥ b)", "relative_intensity": 39, "raman_active": false, "kinetic_energy": "La 59%, O 33%"}, {"frequency_cm-1": 164, "symmetry": "Bu (⊥ b)", "relative_intensity": 75, "raman_active": false, "kinetic_energy": "La 57%, O 34%"}, {"frequency_cm-1": 172, "symmetry": "Au (∥ b)", "relative_intensity": 7, "raman_active": false, "kinetic_energy": "O 93%", "motion": "bends TaO₆ groups"}, {"frequency_cm-1": 201, "symmetry": "Ag", "relative_intensity": null, "raman_active": true, "kinetic_energy": "O 98%", "motion": "turns TaO₆ groups"}, {"frequency_cm-1": 202, "symmetry": "Au (∥ b)", "relative_intensity": 19, "raman_active": false, "kinetic_energy": "O 95%", "motion": "bends TaO₆ groups"}, {"frequency_cm-1": 241, "symmetry": "Bu (⊥ b)", "relative_intensity": 35, "raman_active": false, "kinetic_energy": "O 74%, Ta 22%", "motion": "bends TaO₆ groups"}, {"frequency_cm-1": 242, "symmetry": "Au (∥ b)", "relative_intensity": 51, "raman_active": false, "kinetic_energy": "Ta 55%, O 32%", "motion": "bends TaO₆ groups"}, {"frequency_cm-1": 250, "symmetry": "Bu (⊥ b)", "relative_intensity": 73, "raman_active": false, "kinetic_energy": "Ta 50%, O 36%", "motion": "bends TaO₆ groups"}, {"frequency_cm-1": 268, "symmetry": "Bu (⊥ b)", "relative_intensity": 67, "raman_active": false, "kinetic_energy": "O 69%, Ta 23%", "motion": "bends TaO₆ groups"}, {"frequency_cm-1": 362, "symmetry": "Bg", "relative_intensity": null, "raman_active": true, "kinetic_energy": "O 99%", "motion": "bends TaO₆ groups"}, {"frequency_cm-1": 367, "symmetry": "Ag", "relative_intensity": null, "raman_active": true, "kinetic_energy": "O 99%", "motion": "bends TaO₆ groups"}, {"frequency_cm-1": 384, "symmetry": "Ag", "relative_intensity": null, "raman_active": true, "kinetic_energy": "O 100%", "motion": "bends TaO₆ groups"}, {"frequency_cm-1": 465, "symmetry": "Bu (⊥ b)", "relative_intensity": 88, "raman_active": false, "kinetic_energy": "O 99%", "motion": "stretches Ta–O antisymmetrically"}, {"frequency_cm-1": 469, "symmetry": "Au (∥ b)", "relative_intensity": 100, "raman_active": false, "kinetic_energy": "O 99%", "motion": "stretches Ta–O antisymmetrically"}, {"frequency_cm-1": 484, "symmetry": "Bu (⊥ b)", "relative_intensity": 86, "raman_active": false, "kinetic_energy": "O 99%", "motion": "stretches Ta–O antisymmetrically"}, {"frequency_cm-1": 526, "symmetry": "Ag", "relative_intensity": null, "raman_active": true, "kinetic_energy": "O 100%", "motion": "stretches Ta–O antisymmetrically"}, {"frequency_cm-1": 530, "symmetry": "Bg", "relative_intensity": null, "raman_active": true, "kinetic_energy": "O 100%", "motion": "stretches Ta–O antisymmetrically"}, {"frequency_cm-1": 784, "symmetry": "Ag", "relative_intensity": null, "raman_active": true, "kinetic_energy": "O 100%", "motion": "stretches Ta–O symmetrically"}]}, "ground_state": {"method": "r²SCAN", "program": "dft", "energy_above_hull_meV_per_atom": 0, "magnetic_order": "none"}, "notes_on_the_results": {"notes": ["The second strongest line, at 465 cm⁻¹, is 88% as strong as the strongest, so a small error could make them change places.", "The Born charges, as means over directions and each element's atoms, are 2.69 for Ba, 4.73 for La, 6.86 for Ta and −2.83 for O."]}, "run_times": {"this_property": ["r²SCAN DFPT Γ-point phonons, permittivity and Born charges with their ground state (10 atoms, 60 k-points, 60-point k-mesh for the density and further k-points of its own for the field's response): 18 s on 16 vCPUs (AMD EPYC)."]}}